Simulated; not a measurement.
{"formula": "CaMg2TcN4", "space_group": "Pmn2_1", "property": "refractive index and optical absorption", "method": {"name": "r²SCAN by independent particles, moved to HSE06's gap, without excitons, local fields, phonons or spin–orbit coupling", "program": "dft", "known_error": "We have no test on magnets, and in our tests on 54 other crystals with direct gaps over 1.2 eV, it missed the refractive index measured below the gap by 3% on average."}, "notes": ["The onsets share the error of HSE06's gap. In our one test on a magnet of a 4d or 5d metal HSE06's gap was about 2 eV wider than the measured one, and in 44 magnetic insulators of 3d metals it missed by 0.7 eV on average.", "The remaining notes are on the crystal's structure and ground state.", "r²SCAN can choose the wrong magnetic order, or give one to a crystal that really has none."], "caution": "Some of these results are doubtful; see the notes after them.", "values": {"refractive_index_at_long_wavelengths": 2.65, "electronic_permittivity": 7.01, "refractive_index_at_589_nm": 1.67, "refractive_index_at_589_nm_by_polarisation": {"along a": 1.37, "along b": 1.79, "along c": 1.8}, "birefringence_at_long_wavelengths": 0.231, "birefringence_at_589_nm": 0.519, "abbe_number": null, "onset_of_direct_absorption_at_1_per_μm_eV": 1.35, "onset_above_band_gap_eV": 0.01, "onset_of_direct_absorption_at_10_per_μm_eV": 1.43, "direct_absorption_at_589_nm_per_μm": 2.8, "efficiency_of_an_ideal_solar_cell_0.5_μm_thick_by_direct_absorption_percent": 30.5}, "structure": {"cell": {"a": 7.171, "b": 5.821, "c": 5.328}, "sites": [["Ca", "2a", 0, 0.1689, 0], ["Mg", "4b", 0.247, 0.3278, 0.4827], ["Tc", "2a", 0, 0.814, 0.4727], ["N", "2a", 0, 0.1311, 0.5362], ["N", "2a", 0, 0.7861, 0.128], ["N", "4b", 0.2096, 0.6674, 0.5943]], "relaxed_in": "r²SCAN", "starting_structure": "a calculated one from the Alexandria database"}, "ground_state": {"method": "r²SCAN", "program": "dft", "energy_above_hull_meV_per_atom": 0, "magnetic_order": "antiferromagnetic"}, "notes_on_the_results": {"notes": ["Every transition is moved up by 1.09 eV, which makes the least direct gap 1.35 eV, as in HSE06. That is also its band gap, to within 0.02 eV.", "The transition across r²SCAN's least direct gap is weak: its Kane energy 2|p|²/m is 0.02 eV, as a mean over polarisations (0.05 along a, 0.00 along b and 0.01 along c). No transition at that point up to 3.0 eV higher has a mean Kane energy of 1 eV. But absorption is strong just above that gap, so the transition across the least direct gap doesn't describe the edge.", "The polarisations' onsets lie close together: their spread, from where one reaches 1 per μm to where all do, is 0.05 eV.", "Up to 8 eV, the mean ε₂, smoothed by 0.1 eV, has 5 peaks, of which the lowest in energy and the most prominent are 8.6 at 1.5 eV, 1.3 at 2.4 eV, 5.6 at 4.7 eV and 7.5 at 6.5 eV.", "Light of 589 nm lies above the direct gap, so the index there is the real part of a complex one, which we haven't tested and which can change fast with the wavelength. The mean index doesn't rise from 656 nm to 486, where it is 2.41 and 2.22, so it has no Abbe number.", "Sunlight (AM1.5G) offers 35.1 mA/cm² above the band gap of 1.34 eV, of which a film 500 nm thick on a mirror, with no reflection at its front, absorbs 31.9. With only the radiative loss of a perfect absorber with that gap, a film's efficiency would be 30.5%. That is as uncertain as the absorption near the edge.", "The shift exceeds the gap that it corrects, so the strength of the absorption near the edge is uncertain. Where that absorption is strong, the index is uncertain too, even at long wavelengths. In a magnet one shift for all transitions is crude, and those within an ion's own shell, which colour many such crystals, are missing.", "The order of its spins splits polarisations that the given structure makes alike, so the spread of the onsets is unsure, and the birefringence may owe something to that order.", "HSE06 can hold up moments and open a false gap in a compound of a 4d or 5d metal that is really a metal, as many ruthenates and molybdates are.", "The remaining notes are on the crystal's structure and ground state.", "Calculated moments can open a gap as narrow as this crystal's in one that is really a metal, as r²SCAN's do in TaSe₂, though a real gap may also be wider."]}, "run_times": {"this_property": ["HSE06 single point with band energies (32 atoms, 16 k-points, bands at 5 k-points, spin-polarised): 3.0 min on 16 vCPUs (Intel Xeon).", "r²SCAN single point with independent-particle optics (32 atoms, 200 k-points, 100-point k-mesh for the optics, 266 bands, k·p interpolation between the k-points, spin-polarised): 6.2 min on 16 vCPUs (AMD EPYC).", "r²SCAN single point with independent-particle optics (32 atoms, 200 k-points, 1 k-point for the optics, 77 empty bands, spin-polarised): 3.7 min on 16 vCPUs (Intel Xeon).", "Together these used 3.4 vCPU-hours."]}}